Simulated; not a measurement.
{"material": "amorphous SiO₂/largely crystalline HfO₂ with an oxide layer of U", "family": "dipole layers between amorphous silica and largely crystalline hafnia", "design": {"dopant": "U", "codopant": null, "share": 50}, "added_cations_1e14_per_cm2": {"U": 7.26}, "method": "Learned potentials made this structure. NEP89 quenched the two films, and PET-MAD relaxed them, and then, with every mass set to 25 u, melted the middle of the stack at 5000 K, held it at 3200 K for 4.5 ps, cooled it to 1400 K in 9 ps and then to 100 K, and relaxed it. r²SCAN at 500 eV (PAW, Γ point, dipole correction) then relaxed it for up to 12 steps, towards 0.12 eV/Å. Atoms tagged 0 stayed where the potentials put them, and those tagged 2 moved as one body. The undoped stacks' and crystalline oxides' values were calculated beforehand in the DFT code, with the same PAW files. A threshold shift is the vacuum step of a blank, which is the same stack with a layer of HfO₂, less this stack's.", "check_against_measurements": "This method missed its check: for six elements, differences between mean shifts were 0.32 V off, where 0.25 was allowed and predicting no change gives 0.44. That supports a large change's direction, and not its size. The other quantities are unchecked. No measured shift was compared for U.", "limits": "There is no silicon channel, gate metal or fixed charge, and the layer was put at the interface by hand. The potentials have no explicit long-range electrostatics. PET-MAD's energies favour large dipoles more than r²SCAN's do, so it probably exaggerates differences between layers. The slab's free faces can set its gap. The melt's height is fixed by an assumed volume for each oxide, which the added thickness mostly repeats.", "note": "This is one small glass. Its step scatters from glass to glass by 0.6 to 1.2 V, depending on the layer, so only the mean of many is a prediction. A state's shares are as the DFT code divides it among the atoms, and another division would give other shares.", "zero_of_the_shifts": "The blank only adds HfO₂ to HfO₂, which should shift nothing, yet its vacuum step lies 0.26 ± 0.05 V from that of the stack with no layer, for an unknown cause. So the zero of these shifts is unsure by about that much, and those from the blank were mostly more negative than the measured ones.", "threshold_shift_of_all_cells_V": {"mean": -0.264, "standard_error": 0.067, "cells": 119, "mean_from_the_stack_with_no_layer": -0.005}, "left_out_of_the_mean_because": "the gap was under 0.2 eV", "r2SCAN": {"vacuum_step_hafnia_less_silica_eV": -2.807, "slab_gap_eV": 0.036, "highest_filled_state_shares": {"O": 0.95, "Si": 0.05, "Hf": 0.0, "U": 0.0}, "lowest_empty_state_shares": {"O": 0.1, "Si": 0.0, "Hf": 0.0, "U": 0.9}, "threshold_shift_V": 1.189, "largest_force_left_eV_per_angstrom": 0.6, "dopants": {"U": {"effective_coordination_number": 4.3, "oxygen_bond_angstrom": 1.991, "share_of_its_oxygens_on_Si": 0.21, "share_of_its_oxygens_on_Hf": 0.41}}, "Si_O_Si_bridges": 44, "oxygens_on_one_Si": 8, "O_O_bonds": 0}, "structure_from_the_learned_potentials": {"cell_angstrom": [10.5, 10.5, 30.0], "elements": "O O O O Si O Si O O O O O Si O O Si Si Si O Si Si O O O Si O Si O O Si O O O Si O O O O O Si Si O O Si O O O O O Si Si O O O O O O Si Si O Si O O O Si Si O O Si O O Si O O Hf Hf O O O O O O O O O Hf Hf O Hf O Hf Hf Hf Hf O O Hf O Hf O O O O O O O O Hf Hf O Hf Hf Hf O O O Hf O O O O O O Hf O Hf O O O O O O Hf Hf O O O Hf O O O O Hf Hf U O O U O O O O O O O O O U U O U O U O O O O O O O O U O O O U", "tags": "10110000110111101011100100001110110111110001000101110100000011100101001011211212112221121211122221221211121222221122222121121111121221211112221211111111111111111111111111111111", "positions_angstrom": [[2.386, 8.865, 8.6], [8.443, 6.073, 7.603], [6.803, 1.903, 10.769], [5.457, 10.187, 11.543], [9.724, 2.888, 8.084], [2.887, 0.908, 7.788], [4.263, 3.494, 6.756], [10.034, 6.24, 5.593], [0.388, 9.099, 10.099], [10.469, 10.232, 12.422], [4.219, 4.968, 6.089], [8.771, 6.356, 10.171], [3.545, 1.76, 9.008], [2.788, 6.835, 10.417], [6.034, 5.966, 15.018], [7.697, 0.242, 5.614], [2.586, 2.212, 12.008], [8.454, 5.959, 5.969], [1.9, 0.0, 14.264], [2.812, 7.266, 11.952], [3.8, 4.606, 12.993], [3.634, 6.554, 7.951], [2.22, 6.694, 5.787], [1.111, 1.955, 12.698], [1.938, 1.7, 6.702], [7.77, 4.581, 5.379], [6.352, 8.117, 5.873], [4.83, 7.526, 5.729], [7.548, 4.191, 9.461], [6.034, 0.586, 10.32], [8.39, 3.446, 11.878], [3.028, 2.708, 6.0], [8.896, 8.722, 8.617], [8.685, 5.282, 8.983], [8.655, 2.882, 6.896], [9.102, 2.118, 9.421], [5.061, 7.09, 19.302], [5.409, 4.59, 12.596], [2.719, 1.77, 10.433], [0.569, 0.663, 13.566], [7.491, 9.409, 8.257], [9.236, 10.458, 5.17], [0.541, 7.594, 7.688], [0.174, 8.849, 11.656], [6.641, 9.567, 5.141], [3.904, 3.24, 8.348], [10.012, 4.357, 8.719], [6.985, 9.996, 9.635], [6.643, 8.289, 7.456], [3.314, 7.697, 9.084], [8.019, 2.907, 10.399], [4.722, 8.304, 9.712], [7.672, 0.173, 7.248], [9.296, 8.1, 11.962], [0.144, 10.117, 7.455], [0.609, 8.67, 5.286], [5.844, 3.1, 6.585], [0.024, 8.908, 8.536], [0.727, 7.261, 6.087], [7.322, 1.73, 5.062], [8.161, 7.105, 11.463], [3.648, 1.657, 13.107], [1.457, 8.063, 12.331], [1.306, 0.767, 5.53], [0.179, 10.134, 5.825], [5.337, 8.607, 11.16], [0.671, 2.4, 7.503], [6.713, 7.785, 11.271], [3.73, 6.478, 6.354], [7.495, 7.1, 5.327], [4.92, 0.994, 9.27], [7.357, 3.101, 5.968], [7.604, 5.419, 20.974], [2.365, 1.891, 21.133], [7.46, 7.119, 24.51], [1.19, 3.556, 20.824], [3.948, 8.954, 17.494], [8.608, 1.87, 24.938], [10.361, 5.35, 21.267], [8.934, 3.621, 23.125], [5.038, 1.897, 21.28], [3.362, 7.468, 15.3], [3.357, 5.366, 24.936], [0.96, 3.617, 22.932], [0.921, 8.869, 24.891], [1.187, 0.089, 20.831], [8.946, 1.925, 19.582], [8.609, 8.868, 24.938], [6.383, 3.65, 20.789], [6.208, 3.622, 22.926], [3.841, 5.47, 19.353], [0.874, 3.355, 17.398], [1.186, 7.068, 20.773], [7.46, 3.619, 24.512], [3.363, 8.873, 24.935], [6.167, 8.871, 24.88], [4.799, 8.872, 23.405], [6.377, 8.036, 16.658], [10.051, 8.87, 23.416], [3.362, 1.87, 24.934], [10.447, 10.41, 19.192], [3.679, 3.619, 23.117], [4.279, 2.287, 16.725], [2.504, 7.126, 19.148], [6.246, 3.289, 15.115], [3.684, 7.12, 23.125], [4.216, 8.131, 12.311], [4.799, 1.871, 23.405], [7.463, 0.118, 24.512], [0.918, 1.871, 24.893], [10.051, 1.87, 23.417], [2.213, 3.618, 24.515], [6.467, 0.163, 20.825], [1.665, 0.492, 16.932], [8.932, 7.123, 23.12], [6.162, 5.37, 24.882], [2.213, 7.119, 24.516], [6.21, 7.118, 22.924], [0.962, 7.122, 22.931], [5.074, 5.4, 21.228], [3.682, 0.122, 23.118], [2.207, 3.078, 18.86], [6.542, 8.631, 14.082], [2.217, 0.119, 24.517], [10.294, 8.928, 21.282], [6.43, 7.112, 20.802], [1.126, 8.329, 16.955], [10.285, 1.778, 21.2], [7.772, 7.179, 19.078], [0.915, 5.374, 24.884], [4.833, 3.617, 19.359], [8.605, 5.372, 24.935], [4.796, 5.369, 23.407], [3.778, 1.848, 19.634], [6.167, 1.872, 24.879], [5.037, 8.884, 21.21], [0.653, 5.283, 17.83], [9.056, 5.357, 19.546], [7.535, 1.908, 21.124], [8.935, 0.119, 23.126], [0.961, 0.118, 22.936], [6.21, 0.119, 22.926], [8.993, 8.885, 19.61], [10.047, 5.373, 23.411], [4.959, 4.338, 16.231], [10.269, 3.607, 19.399], [7.897, 0.178, 19.33], [7.269, 4.383, 13.525], [10.066, 0.695, 14.856], [2.326, 8.834, 20.99], [7.949, 6.088, 12.685], [8.694, 5.233, 17.471], [8.974, 9.25, 17.351], [9.477, 7.046, 15.863], [7.777, 3.563, 19.289], [1.234, 5.057, 15.398], [8.68, 4.346, 14.662], [3.24, 1.271, 15.224], [10.418, 10.402, 16.864], [1.83, 2.596, 15.703], [5.005, 8.116, 14.774], [3.089, 6.062, 12.994], [3.778, 8.919, 19.305], [7.557, 8.844, 21.045], [9.864, 1.962, 17.54], [6.124, 5.238, 17.531], [2.363, 5.218, 20.743], [2.574, 0.189, 19.308], [5.104, 0.27, 19.321], [3.753, 4.097, 14.547], [4.482, 10.263, 15.08], [7.709, 6.682, 16.748], [3.414, 5.27, 17.308], [10.213, 7.173, 19.432], [2.889, 3.804, 11.951], [1.232, 6.599, 16.315]]}, "structure_after_r2SCAN": {"cell_angstrom": [10.5, 10.5, 30.0], "elements": "O O O O Si O Si O O O O O Si O O Si Si Si O Si Si O O O Si O Si O O Si O O O Si O O O O O Si Si O O Si O O O O O Si Si O O O O O O Si Si O Si O O O Si Si O O Si O O Si O O Hf Hf O O O O O O O O O Hf Hf O Hf O Hf Hf Hf Hf O O Hf O Hf O O O O O O O O Hf Hf O Hf Hf Hf O O O Hf O O O O O O Hf O Hf O O O O O O Hf Hf O O O Hf O O O O Hf Hf U O O U O O O O O O O O O U U O U O U O O O O O O O O U O O O U", "tags": "10110000110111101011100100001110110111110001000101110100000011100101001011211212112221121211122221221211121222221122222121121111121221211112221211111111111111111111111111111111", "positions_angstrom": [[2.529, 8.897, 8.656], [8.443, 6.073, 7.603], [6.853, 1.903, 10.809], [5.49, 10.188, 11.582], [9.724, 2.888, 8.084], [2.887, 0.908, 7.788], [4.263, 3.494, 6.756], [10.034, 6.24, 5.593], [0.463, 8.89, 10.11], [10.533, 10.124, 12.328], [4.219, 4.968, 6.089], [8.808, 6.359, 10.152], [3.465, 1.801, 8.993], [2.868, 6.819, 10.451], [6.226, 5.55, 14.784], [7.697, 0.242, 5.614], [2.347, 2.264, 11.813], [8.454, 5.959, 5.969], [1.592, 0.187, 14.338], [3.006, 7.174, 11.991], [3.914, 4.434, 12.934], [3.634, 6.554, 7.951], [2.22, 6.694, 5.787], [0.877, 2.04, 12.507], [1.938, 1.7, 6.702], [7.77, 4.581, 5.379], [6.352, 8.117, 5.873], [4.83, 7.526, 5.729], [7.566, 4.186, 9.474], [6.008, 0.62, 10.364], [8.528, 3.416, 11.826], [3.028, 2.708, 6.0], [8.896, 8.777, 8.708], [8.697, 5.286, 8.97], [8.655, 2.882, 6.896], [9.123, 2.086, 9.405], [5.495, 7.213, 18.9], [5.465, 4.332, 12.377], [2.421, 1.872, 10.256], [0.37, 0.764, 13.388], [7.491, 9.409, 8.257], [9.236, 10.458, 5.17], [0.541, 7.594, 7.688], [0.317, 8.692, 11.674], [6.641, 9.567, 5.141], [3.904, 3.24, 8.348], [10.012, 4.357, 8.719], [6.888, 10.052, 9.575], [6.643, 8.289, 7.456], [3.403, 7.688, 9.105], [8.053, 2.881, 10.352], [4.852, 8.196, 9.756], [7.672, 0.173, 7.248], [9.538, 7.82, 12.108], [0.144, 10.117, 7.455], [0.609, 8.67, 5.286], [5.844, 3.1, 6.585], [0.024, 8.908, 8.536], [0.727, 7.261, 6.087], [7.322, 1.73, 5.062], [8.261, 7.077, 11.476], [3.383, 1.488, 12.813], [1.631, 7.972, 12.466], [1.306, 0.767, 5.53], [0.179, 10.134, 5.825], [5.466, 8.613, 11.171], [0.671, 2.4, 7.503], [6.932, 7.959, 11.296], [3.73, 6.478, 6.354], [7.495, 7.1, 5.327], [4.794, 1.087, 9.481], [7.357, 3.101, 5.968], [7.95, 5.58, 20.639], [2.758, 2.07, 20.597], [7.818, 7.293, 24.096], [1.622, 3.749, 20.445], [4.442, 9.03, 17.052], [8.966, 2.044, 24.524], [10.693, 5.562, 20.883], [9.292, 3.795, 22.711], [5.415, 2.066, 20.796], [3.5, 7.567, 15.094], [3.716, 5.54, 24.521], [1.318, 3.791, 22.518], [1.279, 9.043, 24.476], [1.614, 0.256, 20.402], [9.382, 2.092, 19.195], [8.967, 9.042, 24.524], [6.806, 3.786, 20.402], [6.567, 3.796, 22.511], [4.214, 5.611, 19.112], [1.135, 3.804, 17.107], [1.577, 7.276, 20.392], [7.818, 3.794, 24.097], [3.722, 9.047, 24.52], [6.526, 9.045, 24.465], [5.158, 9.046, 22.99], [6.631, 7.76, 16.215], [10.41, 9.044, 23.002], [3.721, 2.044, 24.52], [10.884, 10.544, 18.772], [4.037, 3.794, 22.703], [4.366, 2.259, 16.852], [2.977, 7.28, 18.828], [6.487, 2.957, 15.178], [4.042, 7.294, 22.711], [4.38, 8.07, 12.337], [5.157, 2.046, 22.99], [7.821, 0.292, 24.097], [1.277, 2.045, 24.478], [10.409, 2.045, 23.003], [2.571, 3.792, 24.101], [6.871, 0.346, 20.41], [2.066, 0.608, 16.729], [9.29, 7.297, 22.706], [6.521, 5.544, 24.468], [2.571, 7.294, 24.101], [6.568, 7.292, 22.509], [1.32, 7.296, 22.517], [5.42, 5.534, 20.829], [4.041, 0.296, 22.704], [2.659, 3.558, 18.49], [6.557, 8.985, 13.974], [2.576, 0.293, 24.102], [10.681, 9.081, 20.857], [6.857, 7.276, 20.386], [1.142, 8.475, 16.152], [10.701, 1.995, 20.776], [8.228, 7.272, 18.678], [1.274, 5.548, 24.469], [5.367, 3.798, 18.872], [8.964, 5.546, 24.52], [5.155, 5.543, 22.992], [4.188, 2.022, 19.04], [6.525, 2.046, 24.464], [5.426, 9.046, 20.787], [1.759, 5.638, 16.667], [9.426, 5.581, 19.211], [7.935, 2.075, 20.752], [9.294, 0.294, 22.711], [1.32, 0.293, 22.521], [6.569, 0.293, 22.511], [9.409, 9.02, 19.145], [10.405, 5.547, 22.996], [5.384, 4.074, 16.212], [10.756, 3.931, 18.979], [8.339, 0.373, 18.969], [7.306, 4.218, 13.358], [9.788, 0.932, 14.581], [2.729, 9.024, 20.6], [7.805, 6.007, 12.589], [9.765, 5.395, 17.059], [9.336, 9.5, 16.97], [9.332, 7.357, 15.118], [8.272, 3.752, 18.963], [0.815, 5.481, 14.174], [8.64, 4.496, 14.628], [3.251, 1.504, 14.953], [10.743, 10.667, 16.43], [1.817, 2.785, 15.45], [5.142, 8.331, 14.797], [3.327, 5.953, 13.01], [4.234, 9.045, 18.914], [7.948, 9.004, 20.584], [10.223, 2.152, 17.236], [7.075, 5.16, 17.217], [2.725, 5.441, 20.502], [3.036, 0.304, 18.9], [5.543, 0.378, 18.864], [3.991, 3.748, 14.418], [4.442, 10.549, 14.828], [8.111, 6.369, 16.197], [4.332, 5.397, 17.02], [10.699, 7.312, 18.973], [2.834, 3.797, 11.922], [1.099, 6.899, 15.186]]}, "run_times": ["melt and quench of 2 cells with the learned potential PET-MAD, 64 runs (176 atoms): 2,322 to 5,152 s each on 4 vCPUs (AMD EPYC, Intel Xeon).", "r²SCAN relaxation, 127 runs (176 atoms): 468 to 9,899 s each on 16 vCPUs (AMD EPYC, Intel Xeon).", "HSE06 single point, 4 runs (176 atoms): 691 to 1,403 s each on 16 vCPUs (AMD EPYC, Intel Xeon)."]}